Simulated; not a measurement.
{"formula": "BaIn5", "space_group": "Cmmm", "property": "Bader charges", "method": {"name": "r²SCAN, with Bader's analysis of the density", "program": "our DFT code", "known_error": "In our tests on over 100 crystals, our DFT code's and VASP's mean charges of an element differed by 0.01 e in the median, and by about 0.3 e at most, in perchlorates, where our DFT code's match a calculation with all the electrons."}, "notes": ["Sites are numbered by element in the order of the structure's list, and are given only where an element's atoms differ by 0.05 e or more.", "A Bader charge is not an oxidation state: in a salt it's usually smaller, and in an alloy it also counts how the atoms share the space.", "Our own script averages the atoms' charges, and gives any maximum of the density on a bond between two like atoms of a non-metal or metalloid to those atoms.", "Electrons between the atoms, as in an electride, count as an atom's unless the density has a maximum there."], "caution": "The crystal's structure or ground state is in some doubt; see the notes after the results.", "structure": {"cell": {"a": 4.91, "b": 13.974, "c": 5.148}, "sites": [["Ba", "2a", 0, 0, 0], ["In", "2c", 0.5, 0, 0.5], ["In", "4i", 0, 0.3154, 0], ["In", "4j", 0, 0.1755, 0.5]], "relaxed_in": "r²SCAN", "starting_structure": "a guess, made by putting other elements into a known structure and scaling its cell"}, "values": {"mean_charges_e": {"Ba": 1.1, "In": -0.22}, "charges_of_unlike_sites_e": {"In1": -0.23, "In2": -0.26, "In3": -0.18}, "mean_basin_volumes_Å3": {"Ba": 27.4, "In": 29.9}}, "ground_state": {"method": "r²SCAN", "program": "our DFT code", "energy_above_hull_meV_per_atom": 149, "magnetic_order": "none"}, "notes_on_the_results": {"notes": ["The remaining notes are on the crystal's structure and ground state.", "Another structure of this formula, one from Alexandria in space group P6/mmm, lies 69 meV per atom below the crystal."]}, "run_times": {"this_property": ["Our DFT code, r²SCAN single point with Bader charges (6 atoms, 480 k-points): 40 s on 4 vCPUs (Intel Xeon)."]}}